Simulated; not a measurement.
{"formula": "Ba5Bi3", "space_group": "P6_3/mcm", "property": "thermal expansion", "method": {"name": "the quasi-harmonic approximation to first order (Grüneisen's relation), by finite displacements in r²SCAN+rVV10", "program": "The DFT code for the forces and stresses, with our own scripts for the phonons and their sums", "known_error": "In our test of r²SCAN on 31 insulators without moments, mostly simple and all bonded in three dimensions, the mean coefficient near 300 K was typically 9% from the measured one, and nine in ten were within 20%, while the seven whose axes were compared, all uniaxial, were typically 1 × 10⁻⁶/K off along an axis and 4 at worst, which a crystal that expands more may exceed."}, "notes": ["The phonons are frozen waves at 4 special wavevectors, in supercells of up to 96 atoms, with the crystal pulled and pushed by up to 0.8%.", "The modes and the stiffness are kept as at 0 K, so above 300 K a real crystal's coefficient usually rises further than these do.", "The full quasi-harmonic approximation, which lets the crystal soften as it swells, is no surer than the first order. Here the full approximation takes each frequency as a straight line in the strain. In our test on seven cubic crystals, a fifth to a third of its rise over the first-order value came from that simplification.", "The listed modes are at the volume of 0 K, and their Grüneisen parameters are for pressure from all sides. A single mode's is less sure than a group's, above all at a low frequency.", "Left out are defects, melting and other changes of phase, and any anharmonicity beyond the modes' shift with strain.", "The spins are held in their order of 0 K at every temperature, so the change of volume as that order is lost, as in Invar, is left out too, as is their heat capacity.", "Heat's excitation of an ion's low-lying d or f levels isn't calculated, so where such levels are unequally filled the axes can be far off.", "A mean coefficient is over the directions, and at one temperature unless a range is named. The bulk moduli are Reuss's bound. Those at 0 and 300 K are the static lattice's at those temperatures' volumes, so they have only the softening that comes from swelling. The modes are grouped by frequency, and their Grüneisen parameters are weighted by heat capacity. Those, the thermal pressures and any compliances are at the volume of 0 K with zero-point motion, and the mean coefficient is the thermal pressure over three times the modulus there.", "Wavevectors q are in the reciprocal axes of the conventional cell.", "The vibrations are calculated without spin–orbit coupling, which can shift them with such heavy atoms.", "The remaining notes are on the crystal's structure and ground state.", "Without spin–orbit coupling, the gap in r²SCAN+rVV10 of a compound of Pb, Bi or Po can be far wider than the real one, as it is in PbTe and Bi₂Te₃.", "With spin–orbit coupling a gap in r²SCAN+rVV10 is usually too narrow, so it needn't be nearer the real one than the gap without.", "r²SCAN+rVV10 can choose the wrong magnetic order, or give one to a crystal that really has none."], "caution": "Some of these results are doubtful; see the notes after them.", "values": {"mean_linear_expansion_at_300_K_1e-6_per_K": 18.7, "expansion_by_axis_at_300_K_1e-6_per_K": {"a": 9.9, "b": 9.9, "c": 36}, "thermal_pressure_by_axis_at_300_K_MPa_per_K": {"a": 1.3, "b": 1.3, "c": 1.5}, "compliances_at_0_K_per_TPa": {"S11 + S12": 14.2, "S13": -5.82, "S33": 35.3}, "mean_linear_expansion_by_temperature_1e-6_per_K": {"100 K": 17.6, "200 K": 18.5, "300 K": 18.7, "400 K": 18.8, "500 K": null, "700 K": null, "1000 K": null, "1300 K": null}, "mean_linear_expansion_from_300_to_1000_K_1e-6_per_K": null, "fully_quasi_harmonic_expansion_at_300_K_1e-6_per_K": 22, "electrons_part_of_expansion_1e-6_per_K": 0.1, "mean_gruneisen_parameter_at_300_K": 1.5, "mean_frequency_by_third_of_the_modes_cm-1": {"lowest": 39, "middle": 64, "highest": 95}, "gruneisen_parameter_by_third_of_the_modes": {"lowest": 2.1, "middle": 1.2, "highest": 1.2}, "part_of_mean_expansion_by_third_of_the_modes_1e-6_per_K": {"lowest": 8.8, "middle": 4.9, "highest": 4.9}, "thermal_pressure_at_300_K_MPa_per_K": 1.4, "zero_point_swelling_percent_of_volume": 0.24, "volume_at_300_K_Å3_per_atom": 44.88, "density_at_300_K_g_per_cm3": 6.08, "static_bulk_modulus_GPa": 25, "bulk_modulus_at_0_K_GPa": 25, "bulk_modulus_at_300_K_GPa": 23, "heat_capacity_at_constant_pressure_at_300_K_J_per_K_mol_atoms": 25.4, "specific_heat_at_300_K_J_per_g_K": 0.155, "calculated_wavevectors": [{"at": "q = (0, 0, 1/6)", "percent_of_zone": 16.7, "modes_as_cm-1_and_gruneisen_parameter": [[10, 4.1], [10, 4.1], [16, 2.6], [20, 6.9], [20, 6.9], [38, 2.6], [39, 3.0], [39, 3.0], [46, 1.1], [46, 1.1], [46, 0.1], [46, 0.1], [48, 1.9], [48, 1.9], [50, 1.3], [52, 1.0], [52, 1.0], [53, 0.7], [57, 2.1], [62, 0.8], [62, 1.3], [63, 1.1], [65, 1.2], [65, 1.2], [66, 0.6], [66, 0.6], [67, 1.9], [67, 1.9], [70, 0.8], [75, 1.4], [75, 1.4], [77, 1.3], [80, 0.9], [80, 0.9], [82, 1.9], [82, 1.9], [84, 1.0], [85, 1.0], [86, 1.1], [86, 1.1], [92, 0.9], [100, 1.5], [105, 1.2], [105, 1.2], [110, 0.8], [111, 1.1], [111, 1.1], [111, 1.4]]}, {"at": "q = (1/2, 0, 1/6)", "percent_of_zone": 50.0, "modes_as_cm-1_and_gruneisen_parameter": [[18, 7.7], [28, 1.2], [31, 4.1], [31, 0.8], [33, 1.6], [34, 1.1], [36, 3.7], [37, 2.4], [38, 2.7], [42, 2.6], [45, 1.5], [47, 0.6], [49, 1.1], [50, 0.7], [54, 0.9], [55, 1.2], [56, 0.5], [57, 0.8], [57, 1.5], [59, 1.3], [60, 1.3], [61, 0.9], [61, 0.8], [63, 1.5], [64, 0.7], [65, 1.7], [66, 0.8], [66, 1.3], [67, 1.5], [70, 1.4], [71, 1.0], [71, 1.8], [73, 1.8], [81, 1.1], [82, 1.5], [83, 1.1], [86, 1.0], [88, 1.1], [92, 0.9], [97, 1.2], [97, 1.1], [97, 1.2], [103, 1.5], [105, 1.3], [108, 1.2], [111, 1.0], [114, 1.1], [114, 1.1]]}, {"at": "A", "percent_of_zone": 8.3, "modes_as_cm-1_and_gruneisen_parameter": [[31, 1.3], [31, 1.3], [31, 1.3], [31, 1.3], [37, 2.8], [37, 2.8], [37, 2.8], [37, 2.8], [40, 3.2], [40, 3.2], [46, 1.3], [46, 1.3], [46, 1.3], [46, 1.3], [53, 0.9], [53, 0.9], [58, 1.5], [58, 1.5], [58, 1.5], [58, 1.5], [59, 1.0], [59, 1.0], [63, 0.9], [63, 0.9], [65, 0.7], [65, 0.7], [65, 0.7], [65, 0.7], [78, 1.0], [78, 1.0], [79, 1.8], [79, 1.8], [79, 1.8], [79, 1.8], [85, 1.1], [85, 1.1], [85, 1.0], [85, 1.0], [85, 1.0], [85, 1.0], [99, 0.9], [99, 0.9], [103, 1.5], [103, 1.5], [108, 1.2], [108, 1.2], [108, 1.2], [108, 1.2]]}, {"at": "L", "percent_of_zone": 25.0, "modes_as_cm-1_and_gruneisen_parameter": [[30, 3.4], [30, 3.4], [31, 2.8], [31, 2.8], [31, 3.0], [31, 3.0], [44, 1.4], [44, 1.4], [44, 1.1], [44, 1.1], [47, 0.5], [47, 0.5], [49, 1.3], [49, 1.3], [51, 1.6], [51, 1.6], [54, 1.0], [54, 1.0], [59, 1.4], [59, 1.4], [60, 0.8], [60, 0.8], [63, 1.2], [63, 1.2], [66, 1.4], [66, 1.4], [67, 1.5], [67, 1.5], [68, 1.1], [68, 1.1], [77, 0.9], [77, 0.9], [82, 1.5], [82, 1.5], [83, 1.5], [83, 1.5], [89, 1.0], [89, 1.0], [92, 1.0], [92, 1.0], [92, 1.0], [92, 1.0], [101, 1.4], [101, 1.4], [110, 1.2], [110, 1.2], [111, 1.1], [111, 1.1]]}]}, "measured": ["Measured: density 6.31 g/cm³ (Mn5Si3 type, X-ray diffraction)."], "structure": {"cell": {"a": 10.195, "c": 7.842}, "sites": [["Ba", "4d", "1/3", "2/3", 0], ["Ba", "6g", 0.2544, 0, 0.25], ["Bi", "6g", 0.6092, 0, 0.25]], "relaxed_in": "r²SCAN+rVV10", "starting_structure": "a calculated one from the Materials Project"}, "ground_state": {"method": "r²SCAN+rVV10", "program": "dft", "energy_above_hull_meV_per_atom": 0, "magnetic_order": "ferromagnetic", "kind_of_order_is_decided_in_this_method": false}, "notes_on_the_results": {"notes": ["Those differ slightly, which adds to the error of any difference between the runs, and can by itself fail a check.", "As a check, a set that samples the zone more coarsely (2 special wavevectors, in supercells of up to 32 atoms) gives a mean coefficient of 19.1 × 10⁻⁶/K and a mean Grüneisen parameter of 1.52, both at 300 K. Along an axis the two sets' coefficients differ by up to 2.5 × 10⁻⁶/K. Both sets were chosen by the learned potential PET-OMat, which gives 5.5 × 10⁻⁶/K for the mean coefficient at 300 K, on a structure that the potential relaxed and DFT didn't.", "By 500 K its length along an axis has changed by over 1.7%, beyond which this first-order theory isn't trusted. At face value, and if the crystal stays solid, its mean coefficients in 10⁻⁶/K are 18.9 at 500 K, 18.9 at 700 K, 19.0 at 1000 K, 19.1 at 1300 K and an average of 18.9 from 300 to 1000 K, none of which is counted as a result.", "In the coarser set of wavevectors, the Grüneisen parameters of the groups of modes differ by up to 0.08, and their mean frequencies by up to 1%.", "No mode at these wavevectors has a negative Grüneisen parameter.", "In DFT the crystal has no imaginary mode at the wavevectors that were calculated for these numbers, near the volume that zero-point motion gives it. The electrons are smeared by 0.25 eV, which can hide an instability that comes from states near the Fermi level. The crystal is stable throughout the zone in the learned potential PET-OMat, on a structure that the potential relaxed and DFT didn't.", "A separate calculation of its harmonic spectrum, by frozen waves, found no imaginary mode at its own wavevectors.", "The remaining notes are on the crystal's structure and ground state.", "The magnetic order is undecided, since a rougher run with opposed spins, which are slight within the atomic spheres, ended near or below parallel spins and wasn't followed up."]}, "run_times": {"this_property": ["The learned potential PET-OMat, relaxation, and quasi-harmonic phonons in supercells (16-atom unit cell): 1.7 min on 4 vCPUs (AMD EPYC).", "r²SCAN+rVV10 single point, 9 runs (16 atoms, 80 k-points, spin-polarised): 42 s to 2.6 min each on 4 vCPUs, summing to 12 min.", "r²SCAN+rVV10 single point, 77 runs (spin-polarised): from 19 s (16 atoms, 80 k-points) to 10 min (32 atoms, 36 k-points) on 16 vCPUs, summing to 6.0 h.", "r²SCAN+rVV10 single point, 39 runs (96 atoms, spin-polarised): from 5.5 min (12 k-points) to 23 min (16 k-points) on 32 vCPUs, summing to 8.5 h.", "r²SCAN+rVV10 single point (96 atoms, 16 k-points, spin-polarised): 3.2 h on 32 vCPUs (Intel Xeon).", "Together these used 472 vCPU-hours."]}}